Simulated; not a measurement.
{"formula": "CoIrP", "space_group": "F-43m", "property": "Mössbauer parameters", "of": {"nucleus": "193Ir"}, "method": {"name": "r²SCAN", "program": "dft", "known_error": "In our tests its isomer shifts missed 7 measured ones by 0.12 mm/s on average, of a range of 2.5, but none was in an alloy."}, "notes": ["The parameters are for atoms at rest. They are calculated with harder PAW data than usual. Velocities are for the γ ray of 73 keV.", "The isomer shift is against Ir metal, from the density at the nucleus by a straight line that is fitted to the measured shifts of 7 sites. So few sites make the known error itself unsure, and five of them are complex ions, which we calculated in salts of our own choice.", "The values leave out spin–orbit coupling."], "values": {"sites": {"Ir": {"isomer_shift_mm_per_s": -0.04, "quadrupole_splitting_mm_per_s": 0}}}, "structure": {"cell": {"a": 5.35}, "sites": [["Co", "4a", 0, 0, 0], ["Ir", "4b", 0.5, 0.5, 0.5], ["P", "4c", 0.25, 0.25, 0.25]], "relaxed_in": "r²SCAN", "starting_structure": "a calculated one from the Alexandria database"}, "ground_state": {"method": "r²SCAN", "program": "dft", "energy_above_hull_meV_per_atom": 0, "magnetic_order": "none"}, "notes_on_the_results": {"notes": ["By Löwdin's projections, Ir's d orbitals hold 8.11 electrons. These counts move charge from anions to cations, so they compare only between sites with like neighbours, and to about 0.03 electron."]}, "run_times": {"this_property": ["r²SCAN single point with electric field gradients, 2 runs (3 atoms, 800 eV cutoff): 35 s (22×22×22 k-mesh) and 1.7 min (30×30×30 k-mesh) on 4 vCPUs (AMD EPYC).", "r²SCAN single point (3 atoms, 5,488 k-points): 17 s on 4 vCPUs (AMD EPYC).", "Together these used 10 vCPU-minutes."]}}